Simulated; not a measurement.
{"material": "amorphous SiO₂/largely crystalline HfO₂ with an oxide layer of 75% Li and 25% V", "family": "dipole layers between amorphous silica and largely crystalline hafnia", "design": {"dopant": "V", "codopant": "Li", "share": 75}, "added_cations_1e14_per_cm2": {"Li": 5.44, "V": 1.81}, "method": "Learned potentials made this structure. NEP89 quenched the two films, and PET-MAD relaxed them, and then, with every mass set to 25 u, melted the middle of the stack at 5000 K, held it at 3200 K for 4.5 ps, cooled it to 1400 K in 9 ps and then to 100 K, and relaxed it. r²SCAN at 500 eV (PAW, Γ point, dipole correction) then relaxed it for up to 12 steps, towards 0.12 eV/Å. Atoms tagged 0 stayed where the potentials put them, and those tagged 2 moved as one body. The undoped stacks' and crystalline oxides' values were calculated beforehand in the DFT code, with the same PAW files. A threshold shift is the vacuum step of a blank, which is the same stack with a layer of HfO₂, less this stack's.", "check_against_measurements": "This method missed its check: for six elements, differences between mean shifts were 0.32 V off, where 0.25 was allowed and predicting no change gives 0.44. That supports a large change's direction, and not its size. The other quantities are unchecked. No measured shift was compared for Li. No measured shift was compared for V.", "limits": "There is no silicon channel, gate metal or fixed charge, and the layer was put at the interface by hand. The potentials have no explicit long-range electrostatics. PET-MAD's energies favour large dipoles more than r²SCAN's do, so it probably exaggerates differences between layers. The slab's free faces can set its gap. The melt's height is fixed by an assumed volume for each oxide, which the added thickness mostly repeats.", "note": "This is one small glass. Its step scatters from glass to glass by 0.6 to 1.2 V, depending on the layer, so only the mean of many is a prediction. A state's shares are as the DFT code divides it among the atoms, and another division would give other shares.", "zero_of_the_shifts": "The blank only adds HfO₂ to HfO₂, which should shift nothing, yet its vacuum step lies 0.26 ± 0.05 V from that of the stack with no layer, for an unknown cause. So the zero of these shifts is unsure by about that much, and those from the blank were mostly more negative than the measured ones.", "threshold_shift_of_all_cells_V": {"mean": -0.813, "standard_error": 0.087, "cells": 126, "mean_from_the_stack_with_no_layer": -0.547}, "r2SCAN": {"vacuum_step_hafnia_less_silica_eV": -0.374, "slab_gap_eV": 1.703, "highest_filled_state_shares": {"O": 0.95, "Si": 0.0, "Hf": 0.05, "Li": 0.0, "V": 0.0}, "lowest_empty_state_shares": {"O": 0.27, "Si": 0.0, "Hf": 0.02, "Li": 0.0, "V": 0.7}, "threshold_shift_V": -1.171, "largest_force_left_eV_per_angstrom": 0.085, "dopants": {"Li": {"effective_coordination_number": 3.02, "oxygen_bond_angstrom": 1.957, "share_of_its_oxygens_on_Si": 0.48, "share_of_its_oxygens_on_Hf": 0.57}, "V": {"effective_coordination_number": 3.46, "oxygen_bond_angstrom": 1.701, "share_of_its_oxygens_on_Si": 0.29, "share_of_its_oxygens_on_Hf": 0.57}}, "Si_O_Si_bridges": 42, "oxygens_on_one_Si": 12, "O_O_bonds": 0}, "structure_from_the_learned_potentials": {"cell_angstrom": [10.5, 10.5, 28.0], "elements": "O Si Si Si O O O Si O O O O O O O Si O O Si Si O O Si O O Si O O Si O Si O Si O Si O O O Si O O O O O Si Si O O O Si O O O O Si O O Si O O O O O Si O Si O Si Si Si O O O O O Hf O Hf O O Hf Hf Hf Hf Hf O O O Hf O O O O Hf O Hf O O O O O O O O O O O O O Hf O Hf Hf O Hf Hf O O O O Hf Hf O O O Hf O O Hf O Hf Hf Hf O O O Hf O O O O Hf O O Li O Li O Li O O Li O V Li O O Li O V", "tags": "1110101001101010110001001000111010000111111011110110101010000101001110101111211111112121212222212212122212221221222111112111222111222211221221211111111111111111", "positions_angstrom": [[9.066, 4.776, 13.08], [6.938, 9.357, 10.451], [2.336, 6.493, 11.792], [6.634, 8.382, 7.439], [4.036, 0.304, 12.822], [3.826, 2.789, 8.754], [7.67, 0.288, 10.52], [9.465, 2.589, 8.207], [0.504, 2.255, 7.743], [9.587, 8.116, 13.292], [1.8, 6.675, 10.225], [0.215, 10.23, 7.701], [7.958, 8.324, 11.184], [9.564, 5.928, 6.02], [5.612, 9.309, 11.342], [0.152, 10.073, 6.065], [0.627, 3.763, 11.986], [6.885, 2.607, 9.807], [8.408, 1.641, 5.77], [4.251, 2.934, 7.214], [5.741, 6.997, 7.441], [5.065, 8.343, 14.56], [5.97, 5.375, 7.362], [7.142, 5.053, 6.298], [7.046, 4.667, 11.53], [5.689, 0.572, 6.032], [8.088, 7.968, 6.896], [10.138, 7.206, 8.33], [2.23, 3.636, 12.322], [0.875, 6.308, 12.604], [6.292, 4.045, 10.216], [8.391, 1.663, 7.405], [3.99, 2.407, 10.29], [6.766, 9.087, 8.881], [2.854, 0.858, 6.078], [1.548, 0.157, 5.406], [4.211, 0.313, 5.362], [2.74, 2.445, 11.369], [0.211, 6.975, 9.839], [0.163, 3.318, 16.446], [4.859, 3.668, 10.832], [9.568, 10.33, 12.154], [2.945, 4.991, 11.933], [4.683, 4.481, 6.915], [9.384, 8.718, 11.827], [3.648, 7.49, 14.287], [3.886, 6.041, 15.043], [9.383, 2.272, 9.82], [3.076, 2.492, 6.153], [6.304, 2.932, 15.559], [9.865, 5.764, 10.605], [6.43, 4.784, 8.798], [10.477, 8.372, 10.672], [9.149, 4.119, 7.81], [7.734, 3.838, 12.758], [2.651, 0.53, 7.688], [3.417, 7.314, 12.644], [9.586, 7.378, 6.797], [9.504, 0.503, 5.372], [8.792, 3.213, 5.371], [6.974, 1.133, 5.181], [4.592, 0.936, 10.398], [6.045, 9.573, 6.526], [4.185, 10.103, 11.27], [5.433, 1.809, 7.069], [8.686, 4.574, 6.316], [9.857, 9.782, 15.294], [8.017, 1.819, 10.59], [10.297, 5.188, 12.073], [1.196, 0.878, 8.322], [2.908, 0.541, 15.271], [10.424, 8.464, 5.899], [8.295, 2.818, 19.179], [7.486, 2.427, 16.63], [1.466, 2.842, 19.188], [7.004, 8.331, 15.424], [10.149, 1.336, 21.003], [3.263, 3.763, 18.709], [4.903, 7.859, 19.244], [7.713, 5.184, 17.799], [3.979, 1.064, 17.039], [10.16, 3.314, 18.508], [9.042, 6.667, 17.68], [6.49, 8.879, 18.635], [6.649, 5.115, 22.392], [10.338, 5.305, 18.277], [4.9, 9.067, 22.756], [2.443, 3.099, 13.876], [4.9, 7.699, 21.286], [5.367, 1.62, 15.349], [3.144, 3.865, 20.806], [6.648, 6.583, 20.997], [10.152, 3.865, 20.809], [10.148, 5.114, 22.395], [3.147, 1.336, 21.001], [8.78, 0.814, 16.56], [4.896, 3.818, 22.757], [1.401, 9.064, 22.758], [2.991, 9.242, 10.828], [10.148, 6.584, 21.002], [1.323, 0.647, 13.147], [1.401, 3.817, 22.769], [1.398, 1.007, 22.818], [8.398, 1.01, 22.817], [3.31, 7.7, 17.17], [8.395, 6.262, 22.816], [6.656, 3.863, 20.809], [4.9, 1.008, 22.81], [4.878, 5.071, 18.71], [4.899, 2.449, 21.285], [6.656, 9.112, 20.803], [0.295, 7.595, 14.978], [1.398, 7.699, 21.283], [1.398, 6.26, 22.816], [8.399, 7.701, 21.284], [1.806, 4.151, 15.81], [4.812, 2.431, 18.863], [0.613, 5.602, 15.116], [5.616, 4.087, 16.461], [6.173, 7.495, 17.044], [10.149, 10.361, 22.389], [3.149, 8.941, 18.686], [2.514, 0.131, 17.924], [6.966, 3.575, 14.158], [3.15, 6.585, 21.001], [6.651, 10.364, 22.388], [10.151, 9.113, 20.802], [8.303, 7.903, 19.068], [6.596, 3.792, 18.478], [1.473, 8.04, 19.224], [1.398, 2.452, 21.292], [8.401, 2.453, 21.29], [3.148, 10.36, 22.388], [8.404, 3.819, 22.767], [7.453, 9.912, 14.077], [3.01, 2.805, 16.872], [3.148, 5.113, 22.393], [6.652, 1.335, 20.998], [5.115, 10.206, 18.049], [4.9, 6.261, 22.819], [8.402, 9.067, 22.759], [4.52, 6.202, 17.012], [3.148, 9.112, 20.801], [2.583, 5.191, 17.377], [5.475, 0.008, 14.051], [8.47, 7.032, 15.605], [0.415, 1.803, 11.138], [9.062, 1.494, 14.518], [1.357, 9.765, 10.669], [9.935, 1.097, 17.977], [7.569, 9.697, 16.892], [1.436, 6.717, 17.875], [1.206, 0.846, 9.883], [2.736, 1.122, 13.733], [0.131, 9.568, 18.991], [8.15, 2.394, 12.111], [0.108, 7.732, 16.912], [9.506, 4.544, 15.267], [2.182, 8.113, 14.68], [9.105, 10.442, 13.892]]}, "structure_after_r2SCAN": {"cell_angstrom": [10.5, 10.5, 28.0], "elements": "O Si Si Si O O O Si O O O O O O O Si O O Si Si O O Si O O Si O O Si O Si O Si O Si O O O Si O O O O O Si Si O O O Si O O O O Si O O Si O O O O O Si O Si O Si Si Si O O O O O Hf O Hf O O Hf Hf Hf Hf Hf O O O Hf O O O O Hf O Hf O O O O O O O O O O O O O Hf O Hf Hf O Hf Hf O O O O Hf Hf O O O Hf O O Hf O Hf Hf Hf O O O Hf O O O O Hf O O Li O Li O Li O O Li O V Li O O Li O V", "tags": "1110101001101010110001001000111010000111111011110110101010000101001110101111211111112121212222212212122212221221222111112111222111222211221221211111111111111111", "positions_angstrom": [[9.14, 4.853, 13.019], [6.924, 9.367, 10.452], [2.424, 6.532, 11.666], [6.634, 8.382, 7.439], [4.076, 0.368, 12.821], [3.826, 2.789, 8.754], [7.598, 0.321, 10.556], [9.465, 2.589, 8.207], [0.504, 2.255, 7.743], [9.696, 8.228, 13.201], [1.856, 6.758, 10.117], [0.215, 10.23, 7.701], [7.996, 8.378, 11.165], [9.564, 5.928, 6.02], [5.595, 9.273, 11.333], [0.152, 10.073, 6.065], [0.671, 3.793, 11.925], [6.942, 2.626, 9.749], [8.408, 1.641, 5.77], [4.251, 2.934, 7.214], [5.741, 6.997, 7.441], [5.174, 8.397, 14.416], [5.97, 5.375, 7.362], [7.142, 5.053, 6.298], [7.1, 4.725, 11.465], [5.689, 0.572, 6.032], [8.088, 7.968, 6.896], [10.138, 7.206, 8.33], [2.282, 3.687, 12.223], [0.983, 6.346, 12.505], [6.329, 4.038, 10.204], [8.391, 1.663, 7.405], [4.023, 2.367, 10.276], [6.766, 9.087, 8.881], [2.854, 0.858, 6.078], [1.548, 0.157, 5.406], [4.211, 0.313, 5.362], [2.78, 2.428, 11.355], [0.257, 7.013, 9.805], [0.236, 3.548, 16.321], [4.939, 3.577, 10.86], [9.655, 10.437, 12.014], [2.984, 5.002, 11.686], [4.683, 4.481, 6.915], [9.436, 8.814, 11.749], [3.74, 7.573, 14.156], [3.912, 6.146, 14.966], [9.411, 2.234, 9.808], [3.076, 2.492, 6.153], [6.34, 3.094, 15.464], [9.922, 5.799, 10.561], [6.43, 4.784, 8.798], [10.505, 8.424, 10.595], [9.149, 4.119, 7.81], [7.805, 3.924, 12.696], [2.651, 0.53, 7.688], [3.558, 7.258, 12.535], [9.586, 7.378, 6.797], [9.504, 0.503, 5.372], [8.792, 3.213, 5.371], [6.974, 1.133, 5.181], [4.584, 0.879, 10.349], [6.045, 9.573, 6.526], [4.184, 10.101, 11.309], [5.433, 1.809, 7.069], [8.686, 4.574, 6.316], [9.973, 9.96, 15.162], [8.035, 1.829, 10.578], [10.382, 5.234, 12.016], [1.196, 0.878, 8.322], [2.93, 0.73, 15.246], [10.424, 8.464, 5.899], [8.363, 3.001, 19.04], [7.516, 2.564, 16.518], [1.521, 3.049, 19.039], [7.101, 8.457, 15.27], [10.212, 1.521, 20.855], [3.313, 3.98, 18.576], [4.968, 8.017, 19.077], [7.815, 5.322, 17.623], [4.092, 1.302, 17.018], [10.222, 3.532, 18.374], [9.111, 6.844, 17.536], [6.566, 9.028, 18.487], [6.712, 5.3, 22.243], [10.42, 5.523, 18.157], [4.963, 9.252, 22.608], [2.519, 3.238, 13.796], [4.963, 7.884, 21.137], [5.394, 1.794, 15.229], [3.207, 4.05, 20.657], [6.712, 6.768, 20.849], [10.215, 4.05, 20.66], [10.211, 5.299, 22.246], [3.21, 1.521, 20.852], [8.835, 0.975, 16.432], [4.959, 4.003, 22.608], [1.464, 9.249, 22.609], [2.959, 9.239, 10.946], [10.211, 6.769, 20.853], [1.312, 0.788, 13.174], [1.464, 4.002, 22.62], [1.461, 1.192, 22.67], [8.462, 1.195, 22.669], [3.405, 7.924, 16.992], [8.458, 6.447, 22.667], [6.719, 4.048, 20.66], [4.963, 1.193, 22.662], [4.963, 5.246, 18.589], [4.962, 2.634, 21.136], [6.719, 9.297, 20.654], [0.406, 7.794, 14.872], [1.461, 7.884, 21.135], [1.46, 6.445, 22.667], [8.462, 7.886, 21.135], [1.899, 4.362, 15.703], [4.86, 2.602, 18.698], [0.698, 5.817, 15.012], [5.669, 4.264, 16.345], [6.279, 7.642, 16.899], [10.212, 10.546, 22.24], [3.22, 9.125, 18.541], [2.625, 0.367, 17.866], [7.006, 3.723, 14.075], [3.213, 6.77, 20.853], [6.714, 10.549, 22.239], [10.214, 9.298, 20.653], [8.374, 8.064, 18.932], [6.678, 3.973, 18.348], [1.554, 8.226, 19.067], [1.461, 2.636, 21.144], [8.464, 2.638, 21.142], [3.211, 10.545, 22.239], [8.467, 4.004, 22.619], [7.584, 10.096, 13.968], [3.07, 3.022, 16.748], [3.211, 5.298, 22.244], [6.715, 1.52, 20.85], [5.241, 10.392, 17.907], [4.963, 6.446, 22.67], [8.465, 9.252, 22.61], [4.595, 6.399, 16.915], [3.211, 9.297, 20.652], [2.639, 5.414, 17.286], [5.584, 0.229, 13.994], [8.56, 7.162, 15.461], [0.41, 1.718, 11.196], [9.178, 1.69, 14.41], [1.359, 9.787, 10.669], [9.981, 1.279, 17.832], [7.666, 9.824, 16.74], [1.472, 6.904, 17.755], [1.237, 0.856, 9.878], [2.77, 1.242, 13.704], [0.184, 9.706, 18.822], [8.176, 2.456, 12.076], [0.17, 7.944, 16.795], [9.584, 4.785, 15.175], [2.297, 8.274, 14.485], [9.239, 10.646, 13.778]]}, "run_times": ["melt and quench of 2 cells with the learned potential PET-MAD, 64 runs (160 atoms): 2,052 to 5,844 s each on 4 vCPUs (AMD EPYC, Intel Xeon).", "r²SCAN relaxation, 127 runs (160 atoms): 99 to 671 s each on 16 vCPUs (AMD EPYC, Intel Xeon).", "HSE06 single point, 4 runs (160 atoms): 463 to 882 s each on 16 vCPUs (AMD EPYC, Intel Xeon)."]}